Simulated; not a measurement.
{"formula": "CaCu3Se3", "space_group": "R-3", "property": "plasma frequency and Fermi velocity", "method": {"name": "r²SCAN", "program": "The DFT code and BoltzTraP2 26.3.1", "known_error": "In our tests on 28 metals, its plasma frequencies missed the measured ones by 13% in the median and were mostly too high, most of all in the magnets Fe and FeSn, at 1.7 and 2.6 times the measured."}, "notes": ["BoltzTraP2 interpolated the bands from 432 irreducible k-points. The sums over the Fermi surface are at 300 K, without spin–orbit coupling. The plasma frequency is Drude's, unscreened. All electrons are taken to have one mean free path λ, which isn't calculated. Correlations that make electrons heavier are left out."], "values": {"plasma_frequency_eV": 2.3, "rms_fermi_velocity_1e5_m_per_s": 2.67, "resistivity_times_mean_free_path_1e-16_ohm_m2": 27.2, "lowest_plasma_frequency_eV": 1.83, "highest_plasma_frequency_eV": 2.51, "resistivity_times_mean_free_path_along_best_axis_1e-16_ohm_m2": 23.0, "resistivity_times_mean_free_path_along_worst_axis_1e-16_ohm_m2": 43.0}, "structure": {"cell": {"a": 6.907, "c": 20.586}, "sites": [["Ca", "6c", 0, 0, 0.1663], ["Cu", "18f", 0.0017, 0.342, 0.6257], ["Se", "18f", 0.0011, 0.3283, 0.413]], "relaxed_in": "r²SCAN", "starting_structure": "a calculated one from the Alexandria database"}, "ground_state": {"method": "r²SCAN", "program": "dft", "energy_above_hull_meV_per_atom": 47, "magnetic_order": "none"}, "notes_on_the_results": {"notes": ["The plasma frequency is 2.51 eV in the ab plane and 1.83 along c, with a root mean square of 2.30. On their own k-mesh, these sums have 0.58 states per eV and atom at the Fermi level.", "The resistivity times λ is 23.0 × 10⁻¹⁶ Ω m² in the ab plane and 43.0 along c, with a harmonic mean of 27.2."]}, "run_times": {"this_property": ["r²SCAN single point with band energies, 5 runs (14 atoms, 196 k-points): from 13 s (bands at 56 k-points) to 57 s (bands at 320 k-points) on 16 vCPUs (AMD EPYC), summing to 2.8 min.", "BoltzTraP2, band interpolation and Boltzmann transport, 3 runs (14 atoms): from 2 s (5 bands, 56 irreducible k-points) to 3 s (5 bands, 432 irreducible k-points) on 4 vCPUs (Intel Xeon), summing to 7 s.", "Together these used 45 vCPU-minutes."]}}